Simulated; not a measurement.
{"formula": "Mg2GaTaN4", "space_group": "Pmn2_1", "property": "band gap", "method": {"name": "HSE06, without phonons or spin–orbit coupling, but for the values that name the coupling", "program": "dft"}, "notes": ["HSE06's band edges were sought on its k-mesh, at points where the ground state's bands lie at or near their edges, and where its own levels pointed to a narrower gap. So a place that symmetry doesn't fix is usually taken from those bands, and is only rough.", "The change that spin–orbit coupling makes to the gap is from HSE06 made self-consistent with it.", "Coordinates of k are in the reciprocal axes of the conventional cell."], "structure": {"cell": {"a": 6.621, "b": 5.839, "c": 5.23}, "sites": [["Mg", "4b", 0.2497, 0.1668, 0], ["Ga", "2a", 0, 0.3329, 0.4935], ["Ta", "2a", 0, 0.6603, 0.9943], ["N", "2a", 0, 0.3493, 0.1199], ["N", "2a", 0, 0.6479, 0.6251], ["N", "4b", 0.2484, 0.8201, 0.096]], "relaxed_in": "r²SCAN", "starting_structure": "a calculated one from the Alexandria database"}, "values": {"band_gap_eV": 4.34, "gap_type": "indirect", "valence_top_at": "near k = (0, 0, 0.4)", "conduction_bottom_at": "near k = (0, 0.2, 0)", "least_direct_gap_eV": 4.5, "least_direct_gap_at": "near k = (0, 0.25, 0)", "band_gap_with_spin_orbit_eV": 4.32, "least_direct_gap_with_spin_orbit_eV": 4.47}, "ground_state": {"method": "r²SCAN", "program": "dft", "energy_above_hull_meV_per_atom": 62, "band_gap_eV": 3.58, "band_gap_with_spin_orbit_eV": 3.55, "magnetic_order": "none"}, "notes_on_the_results": {"on_the_method": {"known_error": "In our tests on crystals other than halides to which it gave 4 to 6 eV, HSE06 missed 14 measured band gaps by 0.4 eV on average, nearly always too narrow, and 28 edges of absorption by as much, either way."}}, "run_times": {"this_property": ["HSE06 single point with band energies, 2 runs (16 atoms): 18 s (24 k-points, bands at 3 k-points) and 27 s (36 k-points, bands at 11 k-points) on 16 vCPUs (AMD EPYC).", "HSE06+SOC single point with band energies (16 atoms, 24 k-points, bands at 3 k-points): 2.5 min on 16 vCPUs (AMD EPYC).", "Together these used 52 vCPU-minutes."]}}